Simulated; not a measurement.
{"material": "amorphous Ge₃₆In₅Se₅₉", "family": "infrared chalcogenide glasses", "design": {"base": "Se", "second": "In", "second_percent": 5, "third": "Ge", "third_percent": 36, "fourth": null, "fourth_percent": 0}, "nominal_atomic_percent": {"Ge": 36.0, "In": 5.0, "Se": 59.0}, "method": "One cell of this glass, which learned potentials quenched from the melt and DFT then relaxed. One cell's values scatter about the glass's. The melts were cooled under a load, which was chosen to bring six trial glasses near their measured densities. So fast a quench leaves more disorder than a real glass has, and the composition may really crystallise or unmix. VASP then calculated the cells in r²SCAN+rVV10 at one k-point, without spin. A cell counts as relaxed if no force is over 0.15 eV/Å. A learned potential proposes how the ions follow a strain or a field, and directions in which it slides are pinned. That can leave one cell's modulus a fifth too high. The moduli are Voigt's averages, an upper bound. Neighbours are counted within 0.4 Å of the sum of their covalent radii but not across four-membered rings, and their means are over the atoms. The mean bond length averages each kind of bond's median. The formation energy is from the elements' crystals and molecules, whose runs had their own cutoff and k-meshes, with no correction. The electrons' responses are plain r²SCAN's. The spectrum is of independent electrons on a finer mesh, with the empty bands raised by HSE06's shift. Tauc's line is fitted where α is 100,000 to 400,000 per cm. The index is at 1550 nm, from that spectrum alone. The index leaves out the defects' absorption, below the Tauc gap or under 0.25 eV in r²SCAN. A nearly gapless cell's index can be a fifth from the others'.", "check_against_measurements": {"summary": "Against measurements on chalcogenide films and glasses, this method's mean error, and its root-mean-square error in a change, were: density 3% low and 4% (32 cases, and 1 with no value); Young's modulus 14% low and 20% (32 cases); index 7% high and 11% (18 cases); dielectric constant κ 4% high and 24% (8 cases, and 2 with no value); Tauc gap 22% low and 29% (27 cases). Over amorphous materials of all sorts, they were 1% high and 2% for 50 bond lengths, and 1% high and 13% for 53 coordination numbers. Between like materials the Tauc gap did no better than predicting no change. There were too few cases to judge dielectric constant κ. No formation energy or thermal conductivity was compared.", "properties": {"density": {"bar": "met", "least_change_taken_as_resolved": "10%"}, "Young's modulus": {"bar": "missed, with an error in a change of 20%, against a bar of 13% and 44% for predicting no change", "least_change_taken_as_resolved": "22%"}, "refractive index": {"bar": "missed, with an error in a change of 11%, against a bar of 3.5% and 22% for predicting no change", "least_change_taken_as_resolved": "13%"}, "mean bond length": {"bar": "missed, with an error in a change of 2.7% among films, against a bar of 2% and 22% for predicting no change", "least_change_taken_as_resolved": "4%"}, "mean coordination number": {"bar": "missed, with an error in a change of 13% (15% among films), against a bar of 10% and 69% for predicting no change", "least_change_taken_as_resolved": "17%"}}, "failed": {"Tauc gap, between like materials": "an error in a change of 29%, against a bar of 9% and 24% for predicting no change"}}, "atoms_in_the_cell": {"Ge": 36, "In": 4, "Se": 59}, "density_g_per_cm3": 4.58, "youngs_modulus_gpa": 21.863, "mean_coordination": 2.869, "mean_bond_length_angstrom": 2.435, "formation_energy_ev_per_atom": -0.225, "static_dielectric_constant": 12.274, "refractive_index": 2.746, "tauc_gap_ev": 1.474, "bulk_modulus_gpa": 17.741, "shear_modulus_gpa": 8.444, "electronic_dielectric_constant": 7.268, "hse06_gap_between_levels_at_gamma_ev": 1.546, "failures": [], "structure_from_the_learned_potential": {"cubic_cell_side_angstrom": 14.031, "positions_angstrom": {"Ge": [[1.412, 5.323, 10.479], [3.914, 3.802, 7.256], [8.253, 10.724, 11.791], [1.46, 11.151, 7.991], [9.839, 5.256, 9.895], [9.282, 11.321, 6.145], [1.589, 5.217, 2.133], [10.001, 7.258, 11.332], [10.991, 11.331, 2.997], [9.31, 1.754, 10.956], [11.513, 2.975, 2.932], [6.067, 6.417, 4.079], [11.622, 3.453, 6.3], [5.723, 1.773, 0.488], [1.281, 10.246, 12.89], [9.714, 0.802, 5.791], [12.691, 2.713, 13.199], [0.858, 13.003, 11.382], [4.675, 8.59, 1.431], [4.265, 7.061, 11.506], [2.566, 0.888, 8.581], [7.159, 7.732, 13.144], [3.904, 12.002, 1.109], [4.793, 7.403, 7.236], [8.802, 12.729, 8.949], [13.394, 8.768, 2.676], [13.959, 2.481, 2.8], [2.303, 8.804, 8.205], [12.4, 9.667, 5.852], [11.917, 3.91, 9.788], [10.688, 9.407, 14.017], [9.196, 2.462, 0.683], [4.451, 13.896, 2.556], [6.023, 3.123, 4.086], [12.837, 7.877, 8.924], [3.293, 13.237, 6.096]], "In": [[13.983, 13.278, 1.015], [4.905, 12.819, 12.821], [7.617, 4.518, 6.98], [1.376, 7.686, 13.906]], "Se": [[0.636, 3.205, 0.639], [6.562, 7.235, 1.886], [5.084, 1.329, 12.325], [9.655, 2.745, 7.442], [6.674, 13.876, 1.511], [8.247, 3.872, 10.999], [4.251, 4.982, 4.243], [8.891, 12.058, 3.925], [12.751, 11.639, 4.543], [4.147, 13.146, 8.337], [13.052, 10.333, 8.038], [4.618, 9.153, 8.784], [5.97, 2.458, 6.596], [7.161, 3.656, 0.694], [11.938, 8.527, 11.126], [11.58, 1.58, 10.227], [13.398, 7.767, 4.969], [10.738, 8.981, 2.499], [8.004, 8.556, 10.715], [9.365, 0.706, 13.115], [6.258, 11.6, 10.973], [2.57, 7.958, 2.239], [2.56, 7.06, 6.566], [10.074, 11.805, 10.705], [9.337, 6.298, 7.881], [1.043, 7.911, 10.141], [12.159, 1.321, 5.468], [2.476, 5.624, 12.738], [7.365, 11.444, 7.548], [2.057, 1.244, 6.285], [9.701, 6.987, 13.653], [4.511, 9.039, 13.144], [3.452, 2.765, 9.586], [3.832, 2.072, 1.924], [0.729, 0.319, 3.232], [6.182, 8.274, 5.54], [2.761, 11.504, 11.364], [11.273, 4.841, 4.422], [0.434, 0.069, 9.329], [5.227, 13.501, 4.762], [11.497, 12.452, 0.982], [13.166, 4.771, 11.651], [5.189, 10.61, 2.527], [7.735, 0.709, 9.488], [13.252, 4.262, 7.86], [9.673, 1.464, 2.793], [8.456, 10.597, 0.07], [1.591, 11.191, 1.156], [10.97, 4.094, 0.747], [7.937, 5.007, 4.379], [5.523, 5.495, 8.434], [13.458, 6.612, 1.338], [13.333, 11.308, 11.936], [1.015, 0.589, 13.059], [0.881, 4.051, 4.24], [6.066, 5.705, 12.322], [2.053, 11.318, 5.584], [10.643, 12.952, 7.373], [10.098, 9.132, 6.174]]}}, "structure_relaxed_by_dft": {"cubic_cell_side_angstrom": 14.101, "positions_angstrom": {"Ge": [[1.378, 5.365, 10.503], [3.912, 3.827, 7.302], [8.296, 10.777, 11.834], [1.461, 11.23, 8.042], [9.868, 5.27, 9.95], [9.338, 11.394, 6.172], [1.641, 5.236, 2.086], [10.03, 7.297, 11.363], [11.035, 11.379, 3.009], [9.325, 1.763, 11.02], [11.638, 2.885, 3.014], [6.129, 6.463, 4.076], [11.629, 3.514, 6.307], [5.784, 1.783, 0.47], [1.235, 10.277, 12.997], [9.647, 0.828, 5.831], [12.741, 2.693, 13.25], [0.901, 13.065, 11.486], [4.741, 8.649, 1.46], [4.277, 7.096, 11.549], [2.613, 0.92, 8.652], [7.188, 7.766, 13.203], [3.848, 12.065, 1.196], [4.802, 7.462, 7.266], [8.829, 12.829, 8.976], [13.408, 8.848, 2.646], [14.087, 2.501, 2.746], [2.267, 8.87, 8.206], [12.474, 9.743, 5.867], [11.954, 3.927, 9.831], [10.756, 9.423, 14.094], [9.285, 2.434, 0.669], [4.531, 13.954, 2.594], [6.05, 3.126, 4.128], [12.887, 7.893, 8.959], [3.313, 13.3, 6.144]], "In": [[14.079, 13.293, 1.037], [4.974, 12.856, 12.998], [7.609, 4.556, 7.005], [1.49, 7.749, 14.005]], "Se": [[0.644, 3.27, 0.579], [6.673, 7.331, 1.905], [5.122, 1.317, 12.388], [9.68, 2.788, 7.469], [6.701, 13.894, 1.446], [8.297, 3.9, 11.121], [4.305, 5.032, 4.247], [8.943, 12.141, 3.952], [12.796, 11.717, 4.565], [4.189, 13.242, 8.383], [13.121, 10.361, 8.074], [4.583, 9.24, 8.79], [5.991, 2.471, 6.648], [7.255, 3.651, 0.698], [11.962, 8.579, 11.164], [11.584, 1.599, 10.285], [13.492, 7.864, 4.951], [10.718, 9.03, 2.526], [8.021, 8.595, 10.758], [9.394, 0.67, 13.158], [6.277, 11.652, 11.074], [2.662, 7.964, 2.31], [2.574, 7.108, 6.574], [10.11, 11.83, 10.676], [9.294, 6.349, 7.965], [1.024, 7.972, 10.176], [12.104, 1.375, 5.375], [2.468, 5.637, 12.764], [7.405, 11.545, 7.555], [2.071, 1.254, 6.345], [9.704, 7.006, 13.692], [4.444, 9.082, 13.24], [3.515, 2.804, 9.649], [3.889, 2.045, 1.943], [0.712, 0.329, 3.249], [6.221, 8.302, 5.569], [2.761, 11.494, 11.499], [11.372, 4.856, 4.388], [0.48, 0.107, 9.443], [5.269, 13.604, 4.819], [11.569, 12.478, 0.986], [13.219, 4.778, 11.695], [5.204, 10.674, 2.571], [7.757, 0.739, 9.526], [13.295, 4.237, 7.877], [9.778, 1.396, 2.757], [8.546, 10.663, 0.043], [1.576, 11.179, 1.253], [11.065, 4.035, 0.715], [7.972, 5.013, 4.392], [5.511, 5.538, 8.48], [13.575, 6.668, 1.34], [13.396, 11.422, 12.072], [1.086, 0.562, 13.181], [0.982, 4.029, 4.202], [6.07, 5.737, 12.405], [2.093, 11.362, 5.622], [10.681, 13.045, 7.395], [10.17, 9.206, 6.221]]}}, "run_times": ["melt and quench on a learned NEP in LAMMPS, and an anneal on PET-MAD-S 1.6, 6 runs (99 to 101 atoms): 1,056 to 1,252 s each on 4 vCPUs (AMD EPYC).", "r²SCAN+rVV10 relaxation in VASP, 6 runs (99 to 101 atoms): 247 to 1,606 s each on 16 vCPUs (AMD EPYC, Intel Xeon).", "r²SCAN response to a field in VASP, 4 runs (99 to 101 atoms): 1,816 to 3,282 s each on 16 vCPUs (AMD EPYC).", "r²SCAN+rVV10 force constants in VASP, 4 runs (99 to 101 atoms): 345 to 1,244 s each on 16 vCPUs (AMD EPYC, Intel Xeon).", "r²SCAN+rVV10 elastic constants in VASP, 6 runs (99 to 101 atoms): 639 to 1,189 s each on 16 vCPUs (AMD EPYC, Intel Xeon).", "HSE06 levels in VASP, 4 runs (99 to 101 atoms): 152 to 202 s each on 16 vCPUs (AMD EPYC, Intel Xeon).", "r²SCAN optical spectrum in VASP, 4 runs (99 to 101 atoms): 572 to 738 s each on 16 vCPUs (AMD EPYC)."]}